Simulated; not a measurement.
{"formula": "PdS", "space_group": "P4_2/m", "property": "a calculation that gave no result", "of": "the cohesive energy", "method": {"name": "diffusion Monte Carlo on cohesion, starting from the crystal as relaxed in r²SCAN", "program": "Quantum ESPRESSO 7.5", "in_general": "Fixed-node diffusion Monte Carlo on LDA's orbitals with ccECP pseudopotentials, extrapolated from two supercells and two time steps, without vibrations or spin–orbit coupling. In our tests this set-up missed twelve simple crystals' measurements without zero-point energy (Goldzak et al., 2022) by 0.05 eV per atom on average and 0.12 at most. r²SCAN's average was 0.06. This set-up missed some compounds of Ti or later groups' metals by up to 0.8. Quantum ESPRESSO gives the crystal's orbitals and size corrections, and QMCPACK its energy. The free atoms are QMCPACK's on PySCF's orbitals, or PySCF's alone for H, Li, Be, Na and Mg. Our own scripts extrapolate the energies."}, "notes": ["Its times may leave out other runs that it had begun."], "structure": {"cell": {"a": 6.474, "c": 6.636}, "sites": [["Pd", "2c", 0, 0.5, 0], ["Pd", "2e", 0, 0, 0.25], ["Pd", "4j", 0.4681, 0.2573, 0], ["S", "8k", 0.193, 0.3079, 0.2287]], "relaxed_in": "r²SCAN", "starting_structure": "a measured one from the Crystallography Open Database"}, "notes_on_the_results": {"notes": ["The calculation failed on PdS in P4_2/m. It has almost no gap in LDA, whose orbitals this tool takes, and the tool is set up only for a clear one."]}, "run_times": {"this_calculation": ["Quantum ESPRESSO, LDA ground states without and with the KZK finite-size correction (16 atoms, 4×4×4 k-mesh, 490 Ry cutoff): 16 min on 32 vCPUs (Intel Xeon)."]}}